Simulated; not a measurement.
{"film": "amorphous In₂O₃", "defect": "an oxygen vacancy", "method": "Plane-wave PAW DFT in VASP 6.6.1, with the potentials In_d, Ga_d_GW, Zn, O and H, at 450 eV, in a periodic amorphous cell of about 72 metal atoms, made self-consistent at the one k-point (¼, ¼, ¼). Each run begins with a rough one in PBEsol, which in a charged cell gives a BRMIX warning, as it starts from neutral atoms. Every run is a single point at a structure that r²SCAN relaxed in our DFT code, in a cell that a learned potential had quenched. A defect's structure is a minimum from a search about one site. It needn't be the lowest there, nor its charge the stable one. The cell has one defect for about 100 O, and a uniform background cancels any charge. Its O are matched to the perfect film's by the least movement, which also names any vacant site, and a distance from the defect is from the nearest of that site and its H. r²SCAN and LAK are meta-GGAs, and HSE06 is a screened hybrid. A shift is a core electron's binding energy, as XPS sees it, less its element's mean in the perfect cell. An initial-state shift has no hole, and is that of the depth of r²SCAN's 1s level, for the metals too. A shift with the hole comes from the cost in total energy of taking an electron from one atom's O 1s, In 3d, Ga 2p or Zn 2p shell and out of the cell, while the valence electrons relax, without spin, and the atoms and the other core electrons are held. That cost less the 1s level's depth is set against its mean over eight O, or two atoms of that metal, drawn at random from the perfect cell, and the difference is added to the initial-state shift. A defect's cell is aligned with the perfect one on the levels of the half of the atoms that lie furthest from the defect. The atoms described are any hydroxyl's O, the nearest metal to any H on metal and, where electrons are trapped, the nearby metal or pair of metals whose spheres gain most s electrons in r²SCAN. Beside an H, those must also match the metals that hold the electrons in our DFT code. If that leaves no O or no metal, the most changed one is added, which is that within 4 Å whose 1s level the defect moves most, up or down. In, Ga and Zn count as bonded to O within 2.65, 2.35 and 2.5 Å, and to H within 2.45, 2.2 and 2.25, and H to O within 1.3.", "film's_making": "The film is modelled by 7 cubic, periodic and stoichiometric cells of 180 atoms, with no surface and no hydrogen of their own. A learned potential cooled each from a melt, at 30 K/ps from 1,900 to 700 K, at no pressure. Most compositions were cooled more slowly, but those like this one then tend to crystallise. 5 more of this film's cells were dropped for beginning to crystallise. r²SCAN relaxed the cells to zero pressure, though a cube keeps a shear stress of about 1 GPa, and aged them: it put a vacancy (neutral, and +2) or a proton at each O, or a hydride beside each metal atom, relaxed, undid that and relaxed again, and kept any form that was over 0.04 eV lower with no O–O or metal–metal bond. A wider search can still find lower ones. A sputtered or ALD film isn't made so, and its structure may differ.", "known_errors": "An initial-state shift can have the wrong sign beside a defect: in our first 450 or so defects, r²SCAN's hole added 0.4 to 1.0 eV at a hydroxyl, and took 0.3 to 1.0 eV from a metal with trapped electrons, 0.2 ± 0.1 from a hydride's metal and 0.1 ± 0.2 from an O beside a vacancy. Beside a charged defect that was alone, with no free carriers, the shifts would be roughly 0.2 eV higher for each positive charge and lower for each negative one, which can be 100% of them, and that isn't added. The few drawn atoms leave the zero of the shifts with a hole unsure by about 0.04 eV, or 8% of a shift of 0.5 eV. In five defects' cells, a cutoff of 600 eV or four k-points moved r²SCAN's shifts by at most 0.01 eV, or 2% of their mean size. Between gases, such shifts were within about 5% of those of PySCF with all electrons, though each metal had only two or three gases. No larger cell was tried, and no second code has repeated a film.", "lab_check": "Against hydroxyls' measured O 1s shifts in eight crystalline hydroxides and oxyhydroxides, r²SCAN's were 14% (0.16 eV) off on average, mostly too small, which passes our bar of 25%. LAK's and HSE06's were 12% off. In amorphous InGaZnO₄, ZnGa₂O₄ and ZnAl₂O₄, seven separations of O 1s from a metal's line, less the same in that metal's own oxide, were 92% (0.23 eV) off in r²SCAN, which misses that bar, though the sources themselves scatter by 0.1 to 0.3 eV. The shifts of metal–metal bonds in GaSe and InSe had the right sign and were 33% too small, but are too few for a test. No shift at a vacancy or a hydride was checked.", "series": "XPS shifts: oxygen vacancies in amorphous In₂O₃", "cell": {"name": "cell 3, site 75", "atoms_with_no_defect": "In72 O108", "side_Å": 13.46, "film's_density_g/cm³": 6.77}, "charge": "+2", "metals_about_the_vacant_site_in_the_perfect_film": "In4", "atoms_within_4_Å_of_the_defect_or_described_below,_by_their_numbers_in_this_cell,_xyz_in_Å": "the vacant site: 0.00 0.00 0.00; O 173: 0.37 -0.93 1.09; In 34: 1.65 0.72 1.25; In 50: -1.47 -0.33 1.77; In 6: 0.58 -2.16 -0.70; O 113: 2.33 -0.98 -0.70; O 88: -2.04 1.42 0.85; In 4: 1.67 0.54 -2.00; O 128: 0.24 -1.00 -2.58; O 131: 2.11 1.84 -0.38; O 97: 0.38 1.74 2.56; O 110: -1.64 1.56 -2.37; O 150: -1.15 -3.08 -0.40; In 57: -0.96 3.15 1.43; In 62: -3.18 1.39 -0.96; O 109: -3.10 -1.50 1.08; O 175: -3.13 -0.70 -2.00; In 58: -1.69 -0.25 -3.44; O 163: 3.36 -0.25 2.07", "about_this_form": ["The film doesn't go back once this defect is undone, so its changes include a lasting rearrangement."], "atoms": [{"line": "O 1s of atom 163", "is": "the most changed O within 4 Å", "neighbours_(and_how_many_O_each_metal_has)": "In at 2.07 Å (4 O), In at 2.13 Å (4 O), In at 2.26 Å (5 O), In at 2.29 Å (5 O)", "from_the_defect_Å": 3.95, "in_the_perfect_film": "In at 2.08 Å (5 O), In at 2.14 Å (5 O), In at 2.23 Å (5 O), In at 2.26 Å (6 O)", "moved_from_there_Å": 0.21, "initial-state_shift_in_r²SCAN_eV": 1.12, "of_which_the_change_from_the_perfect_film_eV": 0.65, "shift_with_the_hole_eV": {"r²SCAN": 1.05, "LAK": 1.08, "HSE06": 1.1}}, {"line": "In 3d of atom 50", "is": "the most changed metal within 4 Å", "neighbours": "O at 2.03, 2.05, 2.06 and 2.12 Å; nearest metal In at 3.33 Å", "from_the_defect_Å": 2.32, "in_the_perfect_film": "O at 2.04, 2.05, 2.09 and 2.14 Å; nearest metal In at 3.18 Å", "moved_from_there_Å": 0.53, "initial-state_shift_in_r²SCAN_eV": -0.01, "of_which_the_change_from_the_perfect_film_eV": -0.34, "shift_with_the_hole_eV": {"r²SCAN": 0.08, "LAK": 0.03, "HSE06": 0.1}}], "other_atoms_within_4_Å": {"columns": "the atom (and its neighbours), its distance from the defect in Å, its initial-state shift in r²SCAN, and the change in that from the perfect film, in eV", "rows": ["O 173 (In3, was In4) 1.48 0.26 0.04", "In 34 (4 O, was 5 O) 2.19 0.37 0.07", "In 6 (5 O) 2.34 0.29 0.15", "O 113 (In3) 2.62 0.03 0.13", "O 88 (In3) 2.63 -0.07 -0.06", "In 4 (5 O, was 6 O) 2.66 -0.07 0.29", "O 128 (In4, was In3) 2.77 0.48 0.51", "O 131 (In3, was In4) 2.83 -0.08 0.12", "O 97 (In3) 3.12 0.12 -0.11", "O 110 (In3) 3.28 -0.26 -0.03", "O 150 (In3) 3.32 -0.01 -0.13", "In 57 (5 O) 3.59 -0.26 -0.29", "In 62 (5 O, was 4 O) 3.60 -0.15 -0.27", "O 109 (In4) 3.61 0.59 -0.07", "O 175 (In4, was In3) 3.78 -0.03 0.03", "In 58 (6 O, was 5 O) 3.84 -0.24 0.01"]}, "initial-state_shifts_in_r²SCAN_of_the_cell's_107_O": {"mean_change_from_the_perfect_film_of_the_11_within_4_Å_eV": 0.1, "greatest_eV": {"here": 1.12, "at_the_same_sites_in_the_perfect_film": 0.77}, "number_over_+0.8_eV": {"here": 3, "at_the_same_sites_in_the_perfect_film": 0}}, "rough_addition_to_the_shifts_beside_the_defect_if_it_were_alone,_with_no_background_or_free_carriers,_as_a_point_charge_in_the_film's_calculated_static_permittivity_eV": 0.31, "mean_seconds_for_one_hole_on_16_vCPUs,_with_the_last_two_starting_from_r²SCAN's_orbitals": {"the start in PBEsol": 300, "r²SCAN": 417, "LAK": 684, "HSE06": 2884}, "run_times": ["r²SCAN ground state, with core levels and field gradients, in VASP, 2 runs (179 to 180 atoms): 461 to 607 s each on 16 vCPUs (Intel Xeon).", "single points with a core hole in r²SCAN, then LAK, then HSE06, in VASP, 2 runs (179 atoms): 3,753 to 4,821 s each on 16 vCPUs (AMD EPYC).", "LAK ground state, with core levels and field gradients, in VASP (179 atoms): 656 s on 16 vCPUs (AMD EPYC).", "HSE06 ground state, with core levels and field gradients, in VASP (179 atoms): 2,635 s on 16 vCPUs (AMD EPYC)."]}